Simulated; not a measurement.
{"formula": "ReB4", "space_group": "P6_3/mmc", "property": "the elastic constants, and the bulk, shear and Young's moduli, in a hybrid", "method": {"name": "small strains in a hybrid, starting from the crystal as relaxed in PBE0", "program": "dft", "run_in": "PBE0", "as_run": ["The DFT code strained the relaxed crystal in PBE0. Its stresses are corrected for a coarse k-mesh by runs of r²SCAN. r²SCAN has next to no gap there, so a second coarse mesh checks that correction. With unscreened exchange a metal's shear constants may be further off."], "in_general": "The crystal is strained slightly along each independent direction, in the hybrid that relaxed it and its own magnetic order. Each cell's atoms are relaxed on a coarse k-mesh, and r²SCAN's change of stress on a fine one corrects for that, except in a magnetic or correlated insulator, or where a strain nearly closes r²SCAN's gap. The moduli are Hill's means at 0 K. The DFT code relaxes the crystal and each strained cell's atoms, and gives the stresses. Our own scripts combine them and fit the constants.", "caveats": ["Those differ slightly, which adds to the error of any difference between the runs, and can by itself fail a check."]}, "caution": "Some of these results are doubtful; see the notes after them.", "values": {"bulk_modulus_in_GPa": 337, "shear_modulus_in_GPa": 261, "Young's_modulus_in_GPa": 623}, "structure": {"cell": {"a": 2.912, "c": 10.772}, "sites": [["Re", "2c", "1/3", "2/3", 0.25], ["B", "4f", "1/3", "2/3", 0.0417], ["B", "4f", "1/3", "2/3", 0.6157]], "relaxed_in": "PBE0", "starting_structure": "a guess, made by putting its elements into the structure of WB4 from the Open Quantum Materials Database"}, "notes_on_the_results": {"notes": ["The DFT code strained the relaxed crystal in PBE0. Its stresses are corrected for a coarse k-mesh by runs of r²SCAN. r²SCAN has next to no gap there, so a second coarse mesh checks that correction. With unscreened exchange a metal's shear constants may be further off.", "Elastic constants in GPa (atoms relaxed under strains of about 2%, x along a and y in the plane of a and b): C₁₁ = 640, C₁₂ = 130, C₁₃ = 116, C₃₃ = 1108, C₄₄ = 211.", "A polycrystal, by Hill's mean: bulk modulus 337 GPa, shear modulus 261 GPa, Young's modulus 623 GPa, Poisson's ratio 0.19.", "With 300 k-points on the coarse mesh in place of 243, the bulk and shear moduli are 337 and 253 GPa, and single strains' stiffnesses move by up to 4%.", "Held at PBE0's lattice and not its own, and with its atoms relaxed, r²SCAN gives a bulk modulus of 338 GPa and a shear modulus of 249 GPa."], "on_the_method": {"caveats": ["With 300 k-points on the coarse mesh in place of 243, the bulk and shear moduli are 337 and 253 GPa, and single strains' stiffnesses move by up to 4%."]}}, "run_times": {"this_calculation": ["r²SCAN relaxation in a fixed cell for the elastic constants, 5 runs (10 atoms, 2,400 k-points): from 9 s to 55 s (both of those: 5 steps) on 16 vCPUs, summing to 2.1 min.", "PBE0 relaxation in a fixed cell for the elastic constants, 4 runs (10 atoms, 243 k-points): from 30 s (4 steps) to 1.7 min (5 steps) on 16 vCPUs (AMD EPYC), summing to 4.1 min.", "r²SCAN single point for the elastic constants, 8 runs (10 atoms): from 3 s (243 k-points) to 5 s (300 k-points) on 4 vCPUs (AMD EPYC), summing to 34 s.", "r²SCAN single point for the elastic constants, 2 runs (10 atoms, 2,400 k-points): 6 to 7 s each on 4 vCPUs (AMD EPYC).", "r²SCAN single point for the elastic constants, 2 runs (10 atoms, 2,400 k-points): 5 to 6 s each on 16 vCPUs (AMD EPYC).", "PBE0 single point for the elastic constants, 4 runs (10 atoms, 300 k-points): 14 to 44 s each on 16 vCPUs (AMD EPYC), summing to 1.9 min.", "Together these used 2.2 vCPU-hours."]}}